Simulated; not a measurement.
{"formula": "La8Sb5Te", "space_group": "I-4", "property": "orbital make-up of the electronic states", "method": {"name": "r²SCAN+rVV10, with Löwdin's projections of the states", "program": "our DFT code", "known_error": "In our tests on 61 crystals, our DFT code and VASP agreed within 0.05 eV on a centre and 1 point on a share nine times in ten, but another choice of orbitals often changes a share by 10 to 60% of itself, and typically moves a centre by 0.1 eV, or by 0.3 for an early metal's d and 0.7 for a metal's p."}, "notes": ["Our DFT code projects the states on free atoms' orbitals, made orthogonal by Löwdin's method, and our own script averages over energy, so counts and shares are approximate.", "The values leave out spin–orbit coupling."], "caution": "The crystal's structure or ground state is in some doubt; see the notes after the results.", "values": {"filled_shells": null, "shares_at_the_fermi_level_percent": null}, "structure": {"cell": {"a": 9.651, "c": 9.672}, "sites": [["La", "8g", 0.0718, 0.1774, 0.3037], ["La", "8g", 0.0722, 0.3194, 0.9437], ["Sb", "2a", 0, 0, 0], ["Sb", "8g", 0.1251, 0.2499, 0.6239], ["Te", "2c", 0, 0.5, 0.25]], "relaxed_in": "r²SCAN+rVV10", "starting_structure": "a calculated one from the Alexandria database"}, "ground_state": {"method": "r²SCAN+rVV10", "program": "our DFT code", "energy_above_hull_meV_per_atom": 29, "magnetic_order": "ferromagnetic", "kind_of_order_is_decided_in_this_method": false}, "notes_on_the_results": {"notes": ["A run for this analysis departs from the ground state's: a moment differs by 0.41 μB. So one of the two isn't converged, or they are in different states. For that reason its figures, which follow, don't count as the crystal's values. Filled states per atom, of the shells that this analysis covers, with their centre, and in brackets their mean energies around the 10% and the 90% mark: La 5d, 2.2 electrons at −2.05 eV (−6.49 to −0.14); La 4f, 0.1 electrons at −1.69 eV (−4.20 to −0.10); Sb 5s, 1.5 electrons at −9.26 eV (−9.52 to −8.95); Sb 5p, 3.6 electrons at −2.53 eV (−3.50 to −1.77); Te 5s, 1.6 electrons at −12.10 eV (−12.12 to −11.99); Te 5p, 4.3 electrons at −3.97 eV (−4.33 to −2.69). Energies are from the Fermi level, and states are counted down to −12 eV, or −17 for La 5d, Sb 5s, Sb 5p, Te 5s and Te 5p. A shell may have gaps between its marks, and a little weight in a distant band can pull either one far out. The d shell of La is wide enough to take in part of its neighbours' states, so its count can be too high. The f shell of La is empty in the free atom, so what is counted in it is mixed in from other states, and depends much on the projection.", "A run for this analysis departs from the ground state's: a moment differs by 0.41 μB. So one of the two isn't converged, or they are in different states. For that reason its figures, which follow, don't count as the crystal's values. States at the Fermi level, per eV and per atom of each element: La 5d 1.469, La 4f 0.142, Sb 5s 0.009, Sb 5p 0.176, Te 5s 0.009 and Te 5p 0.109. So the states there are 79% La 5d, 8% La 4f, 6% Sb 5p, 1% Te 5p and 6% in other orbitals. The d shell of La is wide enough to take in part of its neighbours' states, so its share can be too high. The f shell of La is empty in the free atom, so its share depends much on the projection. All the states, of both spins, per eV and atom: 1.062 at the Fermi level. Below it they average 1.195 over 0.3 eV and 0.342 over 1.5 eV, and above it 0.815 and 1.197. Within 1.5 eV of the Fermi level, and averaged over about 0.1 eV, that density is highest (3.21) at the upper end of that range. Unaveraged, it is under 0.002, as in a gap or a very light band, from about −1.27 to −0.72 eV.", "The remaining notes are on the crystal's structure and ground state.", "The magnetic order is undecided, since the lowest states are too close to rank with confidence. DFT often gives a metal weak moments that the real one lacks, so this one's may not be real."]}, "run_times": {"this_property": ["Our DFT code, r²SCAN+rVV10 single point with density of states, 2 runs (14 atoms, 10×10×10 k-mesh for the density of states, spin-polarised): 7.7 min (5×5×5 k-mesh) and 12 min (8×8×8 k-mesh) on 16 vCPUs (Intel Xeon)."]}}